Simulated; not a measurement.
{"formula": "RbAg3Br6", "space_group": "P1", "property": "Bader charges", "method": {"name": "r²SCAN+rVV10, with Bader's analysis of the density", "program": "our DFT code", "known_error": "In our tests on over 100 crystals, our DFT code's and VASP's mean charges of an element differed by 0.01 e in the median, and by about 0.3 e at most, in perchlorates, where our DFT code's match a calculation with all the electrons."}, "notes": ["Sites are numbered by element in the order of the structure's list, and are given only where an element's atoms differ by 0.05 e or more.", "A Bader charge is not an oxidation state: in a salt it's usually smaller, and in an alloy it also counts how the atoms share the space.", "Our own script averages the atoms' charges, and gives any maximum of the density on a bond between two like atoms of a non-metal or metalloid to those atoms.", "Electrons between the atoms, as in an electride, count as an atom's unless the density has a maximum there."], "caution": "The crystal's structure or ground state is in some doubt; see the notes after the results.", "structure": {"cell": {"a": 7.225, "b": 7.201, "c": 7.291, "alpha": 62.05, "beta": 64.69, "gamma": 66.12}, "sites": [["Rb", "1a", 0, 0, 0], ["Ag", "1a", 0.2987, 0.1968, 0.2591], ["Ag", "1a", 0.425, 0.445, 0.6654], ["Ag", "1a", 0.7915, 0.7043, 0.7377], ["Br", "1a", -0.0412, 1.0351, 0.4777], ["Br", "1a", 0.0245, 0.5381, 0.9878], ["Br", "1a", 0.1584, 0.4138, 0.5096], ["Br", "1a", 0.4804, 0.0258, 0.9572], ["Br", "1a", 0.5748, 0.4317, 0.0392], ["Br", "1a", 0.5762, 0.7898, 0.4884]], "relaxed_in": "r²SCAN+rVV10", "starting_structure": "a calculated one from the Alexandria database"}, "values": {"mean_charges_e": {"Rb": 0.86, "Ag": 0.61, "Br": -0.45}, "charges_of_unlike_sites_e": {"Ag1": 0.63, "Ag2": 0.55, "Ag3": 0.64, "Br1": -0.47, "Br2": -0.45, "Br3": -0.45, "Br4": -0.48, "Br5": -0.39, "Br6": -0.44}, "mean_basin_volumes_Å3": {"Rb": 28.3, "Ag": 19.8, "Br": 34.2}}, "ground_state": {"method": "r²SCAN+rVV10", "program": "our DFT code", "energy_above_hull_meV_per_atom": 47, "magnetic_order": "none"}, "notes_on_the_results": {"notes": ["The remaining notes are on the crystal's structure and ground state.", "The crystal's relaxation moved far from the starting structure.", "The ground state's bands, in r²SCAN+rVV10, touch or overlap only slightly, and that functional can close a real gap."]}, "run_times": {"this_property": ["Our DFT code, r²SCAN+rVV10 single point with Bader charges (10 atoms, 7×7×7 k-mesh): 65 s on 16 vCPUs (Intel Xeon)."]}}